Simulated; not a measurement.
{"formula": "C18H20Li2O12", "space_group": "P-1", "property": "Bader charges", "method": {"name": "r²SCAN+rVV10, with Bader's analysis of the density", "program": "our DFT code", "known_error": "In our tests on over 100 crystals, our DFT code's and VASP's mean charges of an element differed by 0.01 e in the median, and by about 0.3 e at most, in perchlorates, where our DFT code's match a calculation with all the electrons."}, "notes": ["Sites are numbered by element in the order of the structure's list, and are given only where an element's atoms differ by 0.05 e or more.", "A Bader charge is not an oxidation state: in a salt it's usually smaller, and in an alloy it also counts how the atoms share the space.", "Our own script averages the atoms' charges, and gives any maximum of the density on a bond between two like atoms of a non-metal or metalloid to those atoms."], "caution": "The crystal's structure or ground state is in some doubt; see the notes after the results.", "structure": {"cell": {"a": 7.457, "b": 7.758, "c": 9.139, "alpha": 62.14, "beta": 81.78, "gamma": 81.18}, "sites": [["Li", "2i", 0.1189, 0.2598, 0.1916], ["H", "2i", 0.0613, 0.2001, 0.9414], ["H", "2i", 0.1016, 0.0021, 0.0955], ["H", "2i", 0.2218, 0.5792, 0.1013], ["H", "2i", 0.2257, 0.5488, 0.9438], ["H", "2i", 0.3412, 0.8701, 0.947], ["H", "2i", 0.369, 0.8853, 0.6646], ["H", "2i", 0.4358, 0.0956, 0.8618], ["H", "2i", 0.4633, 0.1113, 0.5784], ["H", "2i", 0.4309, 0.1141, 0.1379], ["H", "2i", 0.5013, 0.4693, 0.7878], ["C", "2i", 0.0634, 0.7228, 0.4754], ["C", "2i", 0.1162, 0.1761, 0.5288], ["C", "2i", 0.1691, 0.6482, 0.6153], ["C", "2i", 0.168, 0.6827, 0.3492], ["C", "2i", 0.3497, 0.5625, 0.5727], ["C", "2i", 0.3484, 0.5807, 0.4135], ["C", "2i", 0.3746, 0.0152, 0.6804], ["C", "2i", 0.4334, 0.9643, 0.8474], ["C", "2i", 0.5009, 0.4817, 0.6644], ["O", "2i", 0.1057, 0.1422, 0.0508], ["O", "2i", 0.1256, 0.651, 0.7507], ["O", "2i", 0.1295, 0.7243, 0.2071], ["O", "2i", 0.1927, 0.1172, 0.6701], ["O", "2i", 0.1951, 0.1447, 0.4139], ["O", "2i", 0.2523, 0.4819, 0.0601]], "relaxed_in": "r²SCAN+rVV10", "starting_structure": "a measured one from the Crystallography Open Database"}, "values": {"mean_charges_e": {"Li": 0.9, "H": 0.28, "C": 0.42, "O": -1.24}, "charges_of_unlike_sites_e": {"H1": 0.63, "H2": 0.62, "H3": 0.62, "H4": 0.63, "H5": 0.02, "H6": 0.05, "H7": 0.02, "H8": 0.05, "H9": 0.04, "H10": 0.12, "C1": -0.04, "C2": 1.59, "C3": 0.95, "C4": 0.93, "C5": -0.04, "C6": -0.04, "C7": 0.44, "C8": 0.0, "C9": 0.0, "O1": -1.26, "O2": -1.26, "O3": -1.24, "O4": -1.15, "O5": -1.28, "O6": -1.28}, "mean_basin_volumes_Å3": {"Li": 3.0, "H": 4.6, "C": 8.6, "O": 17.3}}, "ground_state": {"method": "r²SCAN+rVV10", "program": "our DFT code", "energy_above_hull_meV_per_atom": 157, "magnetic_order": "none"}, "notes_on_the_results": {"notes": ["The remaining notes are on the crystal's structure and ground state.", "Its volume ends 8% smaller than in the measured structure from which it began. The calculation leaves out thermal and zero-point expansion.", "In our tests on crystals of molecules, so narrow a gap in r²SCAN+rVV10 was typically 25 to 40% narrower than HSE06's, which may itself be too narrow."]}, "run_times": {"this_property": ["Our DFT code, r²SCAN+rVV10 single point with Bader charges (52 atoms, 96 k-points): 30 s on 16 vCPUs (AMD EPYC)."]}}